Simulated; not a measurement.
{"material": "amorphous Ge₀.₇Hf₀.₃O₂ on monolayer MoTe₂", "family": "amorphous insulators on monolayer channels", "design": {"channel": "MoTe2", "host": "Ge", "guest": "Hf", "share": 0.3, "nitrogen": 0}, "what": "one periodic stack of amorphous Ge₀.₇Hf₀.₃O₂ and monolayer MoTe₂, with two interfaces", "formula": "Hf15Mo12Ge35H8O104Te24", "method": "A stack is periodic, with one perfect trigonal prismatic sheet of 12 formula units between the two faces of a film of the insulator. The film was melted and quenched alone by the learned potential PET-MAD, with every mass set to 25 u, and four hydrogens on each face, which extra anions balance (two H₂O in an oxide). Restraints kept it within 21 Å, the anions apart, and each hydrogen on an anion near its face. That potential, with D3's dispersion, laid the sheet on the film and set the stack's height. Then r²SCAN+rVV10 relaxed its atoms for up to about eight steps at Γ, and r²SCAN at one other k-point lined up the sheet and the film's middle by the potentials at their atoms. The insulator's edges are medians over 6 cells of the glass alone, which PET-MAD quenched and r²SCAN relaxed. They are from PBE0 with 1/ε∞ of exact exchange, in one snapshot of PET-MAD's zero-point and 300 K vibrations. The sheet is cut from the 2H crystal, as r²SCAN+rVV10 relaxes that. Its edges are the free sheet's in HSE06, each moved as spin–orbit coupling moves r²SCAN's. The code is our DFT code, but for the crystal, the spin–orbit shifts and the glass's ε∞, which are VASP's.", "check_against_measurements": {"summary": "This method failed its check, against 20 barriers for holes by photoemission on MoS₂ and WS₂ of one or more layers. A change of insulator was 1.31 eV off (root mean square), where 0.5 was allowed and predicting no change gives 1.28. The values were 1.0 eV off, and the worst, one each of TiO₂ and ZnO, 2.5 eV. Three changes of channel on silica were 0.95 eV off, against 0.57. Six conduction edges by internal photoemission were from 0.4 eV too low to 1.4 eV too high. These figures are from before hydrogen was tethered to the anions in the melt. The channel's gap, which the barrier for electrons subtracts, is unchecked, as are the density, the permittivity and the bonds.", "properties": {}}, "caveats": ["The barriers rest on the dipoles of the film's faces, which the potential and the assumed amount of hydrogen set, and the standard errors leave that out. The potential feels no long-range field, and nothing keeps a film unpolarised. So a stack's barriers are for the film's middle, between faces whose own can differ by 2 eV. An insulator that is grown on a sheet may meet it quite differently, and its screening of the sheet's gap isn't included.", "A stack has a gap if r²SCAN gives it over 0.3 eV at its one k-point. The others are averaged in, and the mean is unsound if they are the majority.", "By our own rule, a cell is partly crystallised if its cations' strongest Bragg peak is over half a perfect crystal's. Glassy ones have 0.15 to 0.4 of it, and some lie between.", "The hybrid's gaps of these glasses can miss those of real films by about 2 eV either way. Silica's is 9.9 eV against a measured 8.9 (Afanas'ev and Stesmans, 2000).", "The quick quench leaves defects in some films, such as molecules of water, or silicon with under four anions."], "this_stack": {"electron_barrier_ev": 0.102, "hole_barrier_ev": 5.11, "r2scan_gap_at_one_k_point_ev": 0.961}, "mean_of_all_stacks": {"electron_barrier_ev": 0.356, "hole_barrier_ev": 4.856, "percent_with_a_gap": 93.75}, "partly_crystallised": false, "strongest_bragg_peak_of_the_cations": 0.183, "closest_pair_across_without_hydrogen": {"atoms": "Te–O", "angstrom": 3.04}, "hydrogens_on_no_anion": 0, "oxygens_with_two_or_more_hydrogens": 1, "quench_ps": 15.0, "structure_from_learned_potential": {"lattice_angstrom": [[12.271, 0.0, 0.0], [-6.135, 10.627, 0.0], [0.0, 0.0, 28.053]], "sites_fractional": [["Mo", 0.1584, 0.6471, 0.0743], ["Te", 0.8272, 0.3172, 0.0104], ["Te", 0.8238, 0.313, 0.1384], ["Mo", 0.3253, 0.9804, 0.0734], ["Te", 0.9919, 0.6474, 0.0105], ["Te", 0.9919, 0.6477, 0.1387], ["Mo", 0.1584, 0.1474, 0.0737], ["Te", 0.826, 0.8151, 0.0102], ["Te", 0.8234, 0.8136, 0.1388], ["Mo", 0.3231, 0.4788, 0.0727], ["Te", 0.9911, 0.1479, 0.0103], ["Te", 0.9928, 0.1477, 0.1385], ["Mo", 0.4899, 0.8124, 0.0734], ["Te", 0.1564, 0.4802, 0.0097], ["Te", 0.1595, 0.4809, 0.1382], ["Mo", 0.4915, 0.3144, 0.0727], ["Te", 0.1576, 0.9796, 0.01], ["Te", 0.1593, 0.9812, 0.1379], ["Mo", 0.6586, 0.6477, 0.0736], ["Te", 0.3238, 0.3127, 0.0087], ["Te", 0.3253, 0.3141, 0.1373], ["Mo", 0.8256, 0.9811, 0.0747], ["Te", 0.4912, 0.6464, 0.0093], ["Te", 0.4894, 0.6436, 0.1363], ["Mo", 0.6587, 0.1487, 0.0731], ["Te", 0.3237, 0.8125, 0.0093], ["Te", 0.3257, 0.8146, 0.1381], ["Mo", 0.8255, 0.4816, 0.0746], ["Te", 0.4917, 0.1465, 0.0088], ["Te", 0.4917, 0.1485, 0.1363], ["Mo", 0.9913, 0.8139, 0.0745], ["Te", 0.66, 0.4818, 0.0096], ["Te", 0.657, 0.4803, 0.1377], ["Mo", 0.992, 0.3146, 0.0747], ["Te", 0.6591, 0.9798, 0.0106], ["Te", 0.6564, 0.9809, 0.1365], ["O", 0.4, 0.8785, 0.7878], ["O", 0.2958, 0.7404, 0.6872], ["Ge", 0.4717, 0.2442, 0.5658], ["O", 0.3953, 0.5706, 0.4184], ["O", 0.4699, 0.2663, 0.8293], ["O", 0.4263, 0.6641, 0.7542], ["Hf", 0.6456, 0.4898, 0.3118], ["Ge", 0.0841, 0.7646, 0.2958], ["Ge", 0.2784, 0.5313, 0.4655], ["O", 0.2464, 0.8477, 0.2842], ["O", 0.0019, 0.5349, 0.8033], ["O", 0.6763, 0.8028, 0.5048], ["O", 0.7691, 0.0234, 0.8316], ["Ge", 0.1927, 0.7091, 0.642], ["O", 0.7485, 0.5129, 0.3714], ["O", 0.0218, 0.9526, 0.675], ["O", 0.571, 0.803, 0.2188], ["O", 0.4752, 0.7351, 0.8478], ["O", 0.1397, 0.1751, 0.5317], ["Ge", 0.925, 0.2564, 0.3199], ["O", 0.7443, 0.163, 0.9058], ["O", 0.5238, 0.4563, 0.3771], ["O", 0.1207, 0.5474, 0.6277], ["O", 0.1004, 0.7763, 0.6574], ["Ge", 0.388, 0.6007, 0.8134], ["O", 0.7522, 0.9697, 0.6649], ["O", 0.8268, 0.252, 0.7629], ["O", 0.6371, 0.1138, 0.5042], ["Ge", 0.6025, 0.2569, 0.8164], ["Ge", 0.4259, 0.0368, 0.3718], ["Hf", 0.2312, 0.9085, 0.5388], ["O", 0.6578, 0.4465, 0.4732], ["O", 0.1058, 0.5672, 0.8991], ["Ge", 0.6962, 0.0852, 0.2682], ["Ge", 0.6811, 0.693, 0.5462], ["O", 0.2823, 0.4265, 0.5957], ["O", 0.6211, 0.9123, 0.7637], ["O", 0.772, 0.8433, 0.2663], ["O", 0.7989, 0.6571, 0.5345], ["O", 0.5358, 0.5561, 0.5486], ["O", 0.5189, 0.1063, 0.4221], ["O", 0.7756, 0.1428, 0.4156], ["Ge", 0.2118, 0.0526, 0.4271], ["O", 0.634, 0.3138, 0.5559], ["O", 0.0167, 0.8504, 0.2712], ["Ge", 0.531, 0.0237, 0.5475], ["Ge", 0.3132, 0.2109, 0.6676], ["O", 0.6362, 0.3563, 0.7635], ["O", 0.0672, 0.7579, 0.5216], ["O", 0.391, 0.8809, 0.3676], ["O", 0.2903, 0.4175, 0.4974], ["O", 0.4226, 0.2772, 0.6199], ["O", 0.9997, 0.1902, 0.4317], ["O", 0.3582, 0.1119, 0.2446], ["O", 0.9444, 0.0843, 0.6085], ["Ge", 0.661, 0.0443, 0.6513], ["O", 0.574, 0.5619, 0.7371], ["O", 0.4211, 0.4779, 0.8139], ["O", 0.4063, 0.6825, 0.4884], ["O", 0.017, 0.6171, 0.2684], ["O", 0.58, 0.3394, 0.2707], ["Ge", 0.6616, 0.5203, 0.4194], ["Hf", 0.1633, 0.3929, 0.6499], ["O", 0.1957, 0.6412, 0.3409], ["O", 0.0222, 0.3303, 0.597], ["Hf", 0.9766, 0.0839, 0.676], ["Ge", 0.9343, 0.7552, 0.5005], ["O", 0.6068, 0.1173, 0.8227], ["O", 0.5183, 0.1277, 0.3253], ["O", 0.9092, 0.7077, 0.4404], ["O", 0.0058, 0.2747, 0.6922], ["Ge", 0.4564, 0.5517, 0.3577], ["Ge", 0.7375, 0.6868, 0.7452], ["Hf", 0.5399, 0.9181, 0.83], ["O", 0.2258, 0.5281, 0.8189], ["Hf", 0.8159, 0.2115, 0.8325], ["O", 0.25, 0.2081, 0.4377], ["O", 0.4036, 0.8827, 0.5222], ["O", 0.0689, 0.3551, 0.2944], ["Hf", 0.994, 0.1858, 0.5514], ["O", 0.5488, 0.7247, 0.3641], ["Hf", 0.9456, 0.3208, 0.4422], ["Ge", 0.7752, 0.9471, 0.7782], ["O", 0.426, 0.078, 0.5649], ["O", 0.7859, 0.2338, 0.2958], ["O", 0.7177, 0.7917, 0.5957], ["Ge", 0.8263, 0.9335, 0.4886], ["Hf", 0.1566, 0.4712, 0.3506], ["O", 0.163, 0.9669, 0.5881], ["O", 0.6349, 0.9599, 0.3072], ["Hf", 0.5907, 0.7841, 0.2894], ["Ge", 0.2675, 0.2662, 0.4958], ["O", 0.5902, 0.1138, 0.2351], ["O", 0.8194, 0.6143, 0.7614], ["O", 0.2532, 0.7736, 0.5841], ["Ge", 0.3429, 0.7196, 0.5424], ["O", 0.9018, 0.1052, 0.3385], ["O", 0.5366, 0.9603, 0.9009], ["O", 0.302, 0.4868, 0.694], ["O", 0.7904, 0.6194, 0.2755], ["O", 0.1983, 0.5856, 0.5207], ["Ge", 0.6883, 0.8048, 0.6544], ["O", 0.2927, 0.0515, 0.3761], ["Ge", 0.8753, 0.0758, 0.3992], ["O", 0.775, 0.7584, 0.6893], ["O", 0.9878, 0.3291, 0.8538], ["Ge", 0.0816, 0.4915, 0.8433], ["Hf", 0.5571, 0.7411, 0.4374], ["O", 0.6556, 0.6509, 0.4389], ["O", 0.7574, 0.7968, 0.789], ["Hf", 0.0347, 0.4742, 0.5585], ["O", 0.7996, 0.3357, 0.4637], ["Ge", 0.6265, 0.067, 0.4443], ["O", 0.2778, 0.0546, 0.6753], ["O", 0.0635, 0.7614, 0.3583], ["O", 0.5767, 0.9101, 0.4408], ["O", 0.3056, 0.4594, 0.3363], ["Hf", 0.4475, 0.8396, 0.7259], ["O", 0.9612, 0.3591, 0.3706], ["O", 0.1732, 0.2222, 0.6618], ["O", 0.7627, 0.3538, 0.8352], ["O", 0.9009, 0.0426, 0.7431], ["O", 0.7651, 0.2041, 0.6579], ["Hf", 0.4787, 0.3819, 0.7751], ["Ge", 0.1378, 0.9334, 0.649], ["O", 0.4237, 0.6908, 0.5875], ["O", 0.1427, 0.4723, 0.4282], ["O", 0.0532, 0.9629, 0.4098], ["Ge", 0.8733, 0.2912, 0.703], ["Hf", 0.8415, 0.4673, 0.7693], ["O", 0.8088, 0.0782, 0.2311], ["O", 0.4039, 0.2724, 0.5174], ["Ge", 0.858, 0.7813, 0.289], ["Ge", 0.5105, 0.1773, 0.2679], ["Ge", 0.7423, 0.3937, 0.5079], ["O", 0.8931, 0.441, 0.7048], ["O", 0.0083, 0.3426, 0.51], ["O", 0.8823, 0.4792, 0.542], ["O", 0.8507, 0.7936, 0.352], ["O", 0.5192, 0.5632, 0.6459], ["O", 0.3797, 0.2923, 0.7203], ["Ge", 0.3205, 0.7803, 0.3188], ["Ge", 0.4616, 0.593, 0.7021], ["O", 0.5515, 0.585, 0.3006], ["O", 0.5296, 0.9936, 0.6855], ["Ge", 0.9694, 0.8057, 0.3897], ["O", 0.244, 0.9926, 0.4781], ["O", 0.8059, 0.9252, 0.4253], ["O", 0.9444, 0.9036, 0.5069], ["O", 0.406, 0.7353, 0.285], ["O", 0.6146, 0.0007, 0.5918], ["O", 0.5409, 0.7582, 0.6814], ["Ge", 0.4336, 0.5508, 0.594], ["O", 0.8436, 0.0689, 0.5122], ["H", 0.9278, 0.5884, 0.2649], ["H", 0.3106, 0.0238, 0.2538], ["H", 0.4874, 0.7904, 0.2152], ["H", 0.8108, 0.0015, 0.239], ["H", 0.6591, 0.0792, 0.9084], ["H", 0.1608, 0.6563, 0.8951], ["H", 0.8005, 0.1631, 0.9298], ["H", 0.5172, 0.8918, 0.9223]]}, "structure_after_r2scan": {"lattice_angstrom": [[12.271, 0.0, 0.0], [-6.135, 10.627, 0.0], [0.0, 0.0, 28.053]], "sites_fractional": [["Mo", 0.1773, 0.6479, 0.0711], ["Te", 0.8476, 0.3189, 0.0083], ["Te", 0.844, 0.3158, 0.1354], ["Mo", 0.3445, 0.9828, 0.0706], ["Te", 0.0117, 0.6504, 0.0072], ["Te", 0.0113, 0.6494, 0.1355], ["Mo", 0.179, 0.1494, 0.0709], ["Te", 0.8459, 0.8171, 0.007], ["Te", 0.8443, 0.8154, 0.1358], ["Mo", 0.3434, 0.4804, 0.0701], ["Te", 0.0117, 0.1494, 0.0072], ["Te", 0.0131, 0.1494, 0.1358], ["Mo", 0.5111, 0.8142, 0.0709], ["Te", 0.1771, 0.4815, 0.0066], ["Te", 0.1793, 0.4825, 0.1355], ["Mo", 0.5112, 0.3177, 0.0699], ["Te", 0.1777, 0.9822, 0.0068], ["Te", 0.1787, 0.9829, 0.1353], ["Mo", 0.679, 0.6495, 0.0706], ["Te", 0.3437, 0.315, 0.0057], ["Te", 0.3453, 0.3162, 0.135], ["Mo", 0.8463, 0.983, 0.0716], ["Te", 0.5114, 0.6483, 0.0064], ["Te", 0.51, 0.6452, 0.1339], ["Mo", 0.678, 0.1506, 0.0703], ["Te", 0.3442, 0.8147, 0.0072], ["Te", 0.3447, 0.8159, 0.1348], ["Mo", 0.8447, 0.484, 0.0712], ["Te", 0.5108, 0.1499, 0.0062], ["Te", 0.5113, 0.1517, 0.1336], ["Mo", 0.0115, 0.8164, 0.0713], ["Te", 0.6792, 0.484, 0.0062], ["Te", 0.6774, 0.4827, 0.135], ["Mo", 0.0126, 0.316, 0.0716], ["Te", 0.6795, 0.9817, 0.0077], ["Te", 0.6773, 0.984, 0.134], ["O", 0.3965, 0.8769, 0.7882], ["O", 0.2937, 0.7409, 0.6873], ["Ge", 0.4676, 0.2438, 0.5659], ["O", 0.3894, 0.5798, 0.4176], ["O", 0.4689, 0.2669, 0.8278], ["O", 0.4226, 0.6628, 0.7541], ["Hf", 0.6392, 0.4863, 0.3132], ["Ge", 0.0799, 0.7594, 0.2986], ["Ge", 0.2739, 0.5325, 0.4656], ["O", 0.2424, 0.8412, 0.2868], ["O", 0.0011, 0.5382, 0.8021], ["O", 0.6716, 0.8021, 0.5067], ["O", 0.7643, 0.0236, 0.8317], ["Ge", 0.1911, 0.7096, 0.642], ["O", 0.7418, 0.5102, 0.3735], ["O", 0.018, 0.9526, 0.6742], ["O", 0.5651, 0.812, 0.2212], ["O", 0.4721, 0.735, 0.847], ["O", 0.1359, 0.1773, 0.5321], ["Ge", 0.9186, 0.2492, 0.3191], ["O", 0.7383, 0.1688, 0.9037], ["O", 0.5175, 0.458, 0.3795], ["O", 0.1196, 0.5481, 0.6273], ["O", 0.0989, 0.7772, 0.6569], ["Ge", 0.3847, 0.5999, 0.8135], ["O", 0.7497, 0.969, 0.664], ["O", 0.827, 0.2597, 0.7629], ["O", 0.6332, 0.1149, 0.5046], ["Ge", 0.601, 0.2569, 0.8142], ["Ge", 0.4189, 0.0307, 0.3725], ["Hf", 0.2283, 0.9078, 0.5393], ["O", 0.6494, 0.4405, 0.474], ["O", 0.1168, 0.5804, 0.8957], ["Ge", 0.6884, 0.0795, 0.2709], ["Ge", 0.6774, 0.6899, 0.5462], ["O", 0.2779, 0.4249, 0.5952], ["O", 0.6174, 0.9111, 0.7636], ["O", 0.7673, 0.8393, 0.2677], ["O", 0.7947, 0.6533, 0.5349], ["O", 0.5326, 0.5527, 0.5494], ["O", 0.5114, 0.1014, 0.423], ["O", 0.7708, 0.1397, 0.4165], ["Ge", 0.2057, 0.0503, 0.4275], ["O", 0.6297, 0.3134, 0.5567], ["O", 0.0126, 0.8448, 0.2738], ["Ge", 0.5275, 0.0239, 0.5476], ["Ge", 0.3099, 0.2111, 0.6674], ["O", 0.6353, 0.3591, 0.7619], ["O", 0.063, 0.7572, 0.524], ["O", 0.3857, 0.875, 0.37], ["O", 0.29, 0.4185, 0.496], ["O", 0.4193, 0.2779, 0.6199], ["O", 0.9922, 0.1854, 0.4354], ["O", 0.3525, 0.1137, 0.2466], ["O", 0.943, 0.0871, 0.609], ["Ge", 0.6578, 0.0429, 0.6516], ["O", 0.5734, 0.5628, 0.7369], ["O", 0.4223, 0.4801, 0.8133], ["O", 0.4069, 0.6811, 0.4904], ["O", 0.0109, 0.608, 0.2746], ["O", 0.5769, 0.3346, 0.2742], ["Ge", 0.6544, 0.5181, 0.4209], ["Hf", 0.1604, 0.3937, 0.6497], ["O", 0.1878, 0.6374, 0.3446], ["O", 0.0188, 0.3311, 0.5972], ["Hf", 0.9735, 0.0842, 0.6763], ["Ge", 0.9307, 0.7541, 0.5017], ["O", 0.6065, 0.1184, 0.8175], ["O", 0.5112, 0.1211, 0.3264], ["O", 0.908, 0.7067, 0.442], ["O", 0.0032, 0.2748, 0.6921], ["Ge", 0.4515, 0.5525, 0.3578], ["Ge", 0.7366, 0.6879, 0.7455], ["Hf", 0.5353, 0.9178, 0.8314], ["O", 0.2215, 0.5197, 0.8166], ["Hf", 0.8137, 0.2125, 0.8334], ["O", 0.2449, 0.2061, 0.4378], ["O", 0.4006, 0.8828, 0.5223], ["O", 0.0618, 0.3516, 0.2939], ["Hf", 0.9892, 0.1865, 0.5514], ["O", 0.5544, 0.7243, 0.3656], ["Hf", 0.9408, 0.3186, 0.4423], ["Ge", 0.7709, 0.9471, 0.7787], ["O", 0.4226, 0.0778, 0.5656], ["O", 0.7745, 0.2259, 0.3013], ["O", 0.7184, 0.7882, 0.5962], ["Ge", 0.8213, 0.9319, 0.4903], ["Hf", 0.149, 0.4667, 0.3501], ["O", 0.163, 0.9697, 0.5884], ["O", 0.6268, 0.9537, 0.3102], ["Hf", 0.5858, 0.7815, 0.2888], ["Ge", 0.2633, 0.2658, 0.4956], ["O", 0.5829, 0.1062, 0.2373], ["O", 0.8191, 0.6157, 0.7613], ["O", 0.2527, 0.7741, 0.5843], ["Ge", 0.3421, 0.7197, 0.5426], ["O", 0.9022, 0.1023, 0.3404], ["O", 0.5266, 0.971, 0.8986], ["O", 0.3, 0.4881, 0.6931], ["O", 0.7844, 0.6154, 0.2779], ["O", 0.1966, 0.5862, 0.5198], ["Ge", 0.6857, 0.8037, 0.6543], ["O", 0.2855, 0.0453, 0.3772], ["Ge", 0.8712, 0.0728, 0.4006], ["O", 0.7734, 0.7599, 0.6897], ["O", 0.9851, 0.3337, 0.8519], ["Ge", 0.0821, 0.4961, 0.8422], ["Hf", 0.5559, 0.7412, 0.4377], ["O", 0.6523, 0.6486, 0.4431], ["O", 0.7558, 0.7978, 0.7891], ["Hf", 0.0315, 0.4745, 0.5584], ["O", 0.7957, 0.3349, 0.4643], ["Ge", 0.6215, 0.0653, 0.4447], ["O", 0.2745, 0.055, 0.6759], ["O", 0.063, 0.7632, 0.3614], ["O", 0.5731, 0.9086, 0.4432], ["O", 0.2987, 0.4543, 0.3392], ["Hf", 0.4446, 0.8387, 0.7269], ["O", 0.9571, 0.3511, 0.3711], ["O", 0.1704, 0.2227, 0.662], ["O", 0.7599, 0.3552, 0.8341], ["O", 0.8959, 0.0429, 0.7431], ["O", 0.762, 0.2027, 0.6585], ["Hf", 0.4769, 0.3825, 0.7746], ["Ge", 0.1352, 0.934, 0.649], ["O", 0.4202, 0.6888, 0.5884], ["O", 0.1368, 0.4681, 0.4289], ["O", 0.046, 0.9616, 0.4118], ["Ge", 0.8714, 0.2927, 0.7027], ["Hf", 0.8403, 0.4672, 0.7684], ["O", 0.8145, 0.0857, 0.2383], ["O", 0.3982, 0.2692, 0.5174], ["Ge", 0.8534, 0.7775, 0.29], ["Ge", 0.5043, 0.1723, 0.2687], ["Ge", 0.7375, 0.3921, 0.5084], ["O", 0.8927, 0.4433, 0.7031], ["O", 0.0045, 0.3427, 0.5105], ["O", 0.8777, 0.4772, 0.5425], ["O", 0.8457, 0.7908, 0.3535], ["O", 0.5163, 0.5621, 0.6461], ["O", 0.3775, 0.2937, 0.7197], ["Ge", 0.3153, 0.7733, 0.3213], ["Ge", 0.4598, 0.5934, 0.7021], ["O", 0.5435, 0.5804, 0.3014], ["O", 0.5265, 0.9922, 0.6859], ["Ge", 0.9648, 0.8046, 0.3909], ["O", 0.237, 0.9911, 0.4791], ["O", 0.8005, 0.9222, 0.4272], ["O", 0.9389, 0.9015, 0.5089], ["O", 0.3975, 0.7186, 0.2908], ["O", 0.6106, 0.0006, 0.5921], ["O", 0.5391, 0.7581, 0.6815], ["Ge", 0.43, 0.5486, 0.5943], ["O", 0.8366, 0.0664, 0.5142], ["H", 0.925, 0.5833, 0.2658], ["H", 0.3043, 0.0233, 0.2513], ["H", 0.483, 0.7993, 0.2133], ["H", 0.8129, 0.0056, 0.2414], ["H", 0.6513, 0.0911, 0.9092], ["H", 0.0866, 0.6394, 0.8956], ["H", 0.7699, 0.2213, 0.9323], ["H", 0.4844, 0.9159, 0.9252]]}, "definitions": "The barrier for holes is the channel's valence edge less the insulator's, and that for electrons is the insulator's conduction edge less the channel's. By our own rule, the glass's valence edge passes over one filled level for every 20 anions, which in oxides usually puts it 0.2 to 0.7 eV under the highest, and with nitrogen can put it further. Its conduction edge passes over up to as many empty levels that are spread over fewer than ten atoms.", "run_times": ["r²SCAN and HSE06 on the channel in our DFT code, 2 runs (3 to 12 atoms): 17 to 235 s each on 16 vCPUs (AMD EPYC, Intel Xeon).", "melt, quench and vibrations of the glass with PET-MAD, 6 runs (111 atoms): 2,242 to 2,909 s each on 4 vCPUs (AMD EPYC).", "r²SCAN relaxation of the glass in our DFT code, 6 runs (111 atoms): 162 to 898 s each on 16 vCPUs (AMD EPYC).", "levels of the glass in our DFT code, once with HSE06 and twice with dielectric-dependent PBE0, 6 runs (111 atoms): 508 to 974 s each on 16 vCPUs (AMD EPYC).", "melt and quench of the film with PET-MAD, 16 runs (162 atoms): 1,627 to 1,963 s each on 4 vCPUs (AMD EPYC, Intel Xeon).", "relaxation of the sheet on the film with PET-MAD and D3, 16 runs (198 atoms): 439 to 811 s each on 4 vCPUs (AMD EPYC, Intel Xeon).", "r²SCAN+rVV10 relaxation of the stack in our DFT code, 16 runs (198 atoms): 137 to 409 s each on 16 vCPUs (AMD EPYC)."]}